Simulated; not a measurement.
{"formula": "SmBO3", "space_group": "P-1", "property": "effective masses", "method": {"name": "r²SCAN without spin–orbit coupling or phonons, as the bare bands' conductivity masses, averaged over each edge's carriers at 300 K", "program": "Our DFT code and BoltzTraP2 26.3.1", "known_error": "We have no test with 4f electrons in the core, and in our tests against HSE06 with spin–orbit coupling, r²SCAN's mean masses were 8% off for the electrons of 12 semiconductors and 13% off for the holes of nine, which were mostly too light."}, "notes": ["A carrier's mass is the harmonic mean over directions.", "The distance to the next band is the least at one k-point, among the states within 0.1 eV of the edge.", "Real 4f levels, which are left out, can lie within the gap, and then take the place of a band edge.", "Coordinates of k are in the reciprocal axes of the conventional cell.", "The remaining notes are on the crystal's structure and ground state.", "A measured crystal that otherwise matches it is reported with a distortion to a lower symmetry, which the calculated one lacks.", "A real form can lie above another if it is made at high pressure or temperature. DFT can also misrank two forms, as r²SCAN puts rutile above anatase, and hcp Co above bcc.", "Sm is calculated as trivalent, with its 4f electrons held in the core, so their moment and levels are left out. Its PAW file is pslibrary's, regenerated with an added f projector that was set by agreement with VASP.", "The gap in r²SCAN is usually too narrow, but the 4f levels that are left out, above all Pr's and Tb's, can really lie inside a wide gap, and make the real one narrower still."], "caution": "Some of these results are doubtful; see the notes after them.", "values": {"electron_mass_mₑ": 2.8, "electron_masses_by_direction_mₑ": {"at 10° from c": 2.0, "at 32° from b": 2.8, "at 32° from the normal to the bc plane": 4.4}, "electron_density_of_states_mass_mₑ": 5.3, "effective_density_of_conduction_states_at_300_K_per_cm3": 3.1e+20, "conduction_bottom_at": "near k = (−0.37, 0.07, 0.53)", "distance_to_the_next_conduction_band_eV": 0.15, "hole_mass_mₑ": 2.6, "hole_masses_by_direction_mₑ": {"at 37° from a": 1.6, "at 43° from c": 2.5, "at 27° from the normal to the bc plane": 11}, "hole_density_of_states_mass_mₑ": 3.2, "effective_density_of_valence_states_at_300_K_per_cm3": 1.4e+20, "valence_top_at": "Γ", "distance_to_the_next_valence_band_eV": 0.1}, "structure": {"cell": {"a": 6.234, "b": 6.488, "c": 6.492, "alpha": 93.09, "beta": 107.91, "gamma": 107.44}, "sites": [["Sm", "2i", 0.0589, 0.3455, 0.271], ["Sm", "2i", 0.4377, 0.2178, 0.8133], ["B", "2i", 0.0228, 0.7861, 0.2405], ["B", "2i", 0.4905, 0.2712, 0.2763], ["O", "2i", 0.0305, 0.0262, 0.7706], ["O", "2i", 0.0891, 0.3636, 0.6464], ["O", "2i", 0.1499, 0.7169, 0.1282], ["O", "2i", 0.3752, 0.3845, 0.1279], ["O", "2i", 0.3781, 0.8343, 0.7971], ["O", "2i", 0.4539, 0.2661, 0.4707]], "relaxed_in": "r²SCAN", "starting_structure": "a measured one from the Crystallography Open Database"}, "ground_state": {"method": "r²SCAN", "program": "our DFT code", "energy_above_hull_meV_per_atom": 10, "magnetic_order_without_4f_moments": "none"}, "notes_on_the_results": {"notes": ["HSE06 puts the conduction bottom at zone-boundary point k = (0.5, −0.5, 0), so the electrons' masses may differ from these.", "The remaining notes are on the crystal's structure and ground state.", "The crystal's relaxation began in space group P1 with 20 atoms in the primitive cell, and ended within 0.03 Å of the higher symmetry of space group P-1.", "The crystal lies 10 meV per atom above another structure of this formula, one built by analogy with a form of GdBO₃, in space group C2/c."]}, "run_times": {"this_property": ["Our DFT code, r²SCAN single point with band energies, 5 runs (20 atoms, 48 k-points): from 8 s (bands at 123 k-points) to 27 s (bands at 320 k-points) on 16 vCPUs, summing to 89 s.", "Our DFT code, r²SCAN single point with band energies (20 atoms, 48 k-points, bands at 1 k-point): 11 s on 4 vCPUs (AMD EPYC).", "BoltzTraP2, band interpolation and Boltzmann transport (20 atoms, 7 bands, 652 irreducible k-points): 11 s on 4 vCPUs (Intel Xeon).", "Together these used 25 vCPU-minutes."]}}